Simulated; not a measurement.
{"formula": "AgInSnSe4", "space_group": "Imma", "property": "lattice thermal conductivity", "of": {"temperature_K": 600}, "method": {"name": "the phonons' Boltzmann equation with three-phonon, four-phonon and isotope scattering, and wave-like tunnelling between branches, on forces from r²SCAN+rVV10", "program": "The DFT code, phono3py 4.13 and FourPhonon 1.3, with our own scripts for the force constants", "known_error": "In our tests near 300 K, some in PBEsol, crystals that were too anharmonic for this method or had imaginary modes came out at 0.3 to 4 times the measured value."}, "notes": ["The crystal is taken as perfectly ordered, and any mixing of its elements on one kind of site, as in a solid solution, would usually lower the conductivity, and greatly if their masses differ widely.", "An element's sites are numbered in the order in which the structure lists them.", "Wavevectors q are in the reciprocal axes of the conventional cell.", "The values leave out spin–orbit coupling.", "The remaining notes are on the crystal's structure and ground state.", "r²SCAN+rVV10 puts Cu's and Ag's filled d levels too high, so such a compound's gap is typically 0.6 to 1.1 eV too narrow, and can close."], "caution": "Some of these results are doubtful; see the notes after them.", "values": {"conductivity_W_per_m_K": null}, "structure": {"cell": {"a": 7.981, "b": 8.007, "c": 11.278}, "sites": [["Ag", "4e", 0, 0.25, 0.6331], ["In", "4c", 0.25, 0.25, 0.25], ["Sn", "4a", 0, 0, 0], ["Se", "8h", 0, 0.0168, 0.2386], ["Se", "8i", 0.2349, 0.25, 0.004]], "relaxed_in": "r²SCAN+rVV10", "starting_structure": "a calculated one from the Alexandria database"}, "ground_state": {"method": "r²SCAN+rVV10", "program": "dft", "energy_above_hull_meV_per_atom": 0, "magnetic_order": "none"}, "notes_on_the_results": {"notes": ["The conductivity isn't settled, since at 600 K the calculated widths of its phonons are on average 8.4% of their frequencies, and we trust this perturbation theory only up to 8%. The fitted force constants give no imaginary phonon.", "The solution itself came to 0.93 W/(m K), as a mean over directions. That and the figures below may be far off, and count as no values. In our tests, crystals that were too anharmonic mostly came out at 0.4 to 0.9 times their measured conductivities, but CuI at 4 times. The force constants were fitted to the forces in 100 randomly displaced supercells, without the long-range forces of Born charges, for which the crystal's gap in r²SCAN+rVV10 is too narrow.", "By direction, the solution came to 0.88 W/(m K) along a, 0.98 along b and 0.94 along c.", "The heat capacity is 1.59 MJ/(m³ K). In displacements as large as classical thermal motion's, the cubic forces are 29% of the harmonic ones. The strongest bonds set that figure, which says little of a loosely held atom. Over all the modes, most of which carry little heat, the phonons' widths are on average 8.4% of their frequencies. Four-phonon collisions make 21% of the scattering of those that carry the heat.", "Half of the heat is carried by phonons below 24 cm⁻¹, and nine tenths below 89, in a spectrum that reaches 230. Half is carried by free paths of over 26 nm, in modes that hold 0.32% of the heat capacity. Half is carried by phonons that are faster than 1.9 km/s, and half by those that live longer than 11 ps. These medians follow whichever modes still carry the heat, so more scattering can raise them.", "By frequency, in steps of 20 cm⁻¹ from zero, the shares of the heat are 39, 36, 6, 5, 6, 3 and 2%, with 3% above 140. By branch, counted from the lowest at each wavevector, the first 6 carry 20, 36, 19, 1, 3 and 2%, and the other 36 together 19%.", "These are the 8 modes with the largest shares of the heat on this mesh of 630 wavevectors, each with its number of equivalent wavevectors, its frequency, speed and lifetime, and their joint share: branch 2 at q = (0, 1/7, 0), ×2, 13 cm⁻¹, 2.2 km/s, 83 ps, 4.3%; branch 2 at q = (0, 0, 1/5), ×2, 13 cm⁻¹, 2.1 km/s, 80 ps, 3.8%; branch 2 at q = (1/9, 0, 0), ×2, 10 cm⁻¹, 2.1 km/s, 120 ps, 3.8%; branch 3 at q = (1/9, 0, 0), ×2, 18 cm⁻¹, 3.7 km/s, 35 ps, 3.8%; branch 3 at q = (0, 1/7, 1/5), ×4, 34 cm⁻¹, 3.9 km/s, 12 ps, 3.0%; branch 3 at q = (0, 1/7, 0), ×2, 24 cm⁻¹, 3.8 km/s, 19 ps, 2.9%; branch 1 at q = (1/9, 1/7, 0), ×4, 15 cm⁻¹, 2.0 km/s, 40 ps, 2.8%; branch 2 at q = (1/9, 0, 1/5), ×4, 14 cm⁻¹, 1.9 km/s, 45 ps, 2.8%. The modes nearest Γ also stand for the longer waves that the mesh misses, so their shares, and those of the lowest frequencies, depend on the mesh. The four-phonon rates are sampled at random, so the lifetime and share of a mode that is scattered mostly that way can be far off.", "It would be 20% higher without four-phonon scattering, the same with one isotope of each element, and the same by relaxation times, which treat every collision as resisting the flow. Tunnelling between modes gives 26% of it, or 0.24 W/(m K), which is left out of the shares of the heat above. Our own correction for the longest sound waves, which phono3py's mesh samples poorly, gives 13% of the conductivity. In grains of 100 nm, whose walls scatter every phonon, it is 0.73 W/(m K), or 78% as much. That includes 0.24 W/(m K) of tunnelling, which was calculated again with the walls' scattering added to the modes' widths. Of the heat in those grains, tunnelling aside, half is carried below 29 cm⁻¹ and nine tenths below 106, and the lowest three branches carry 66%. With tunnelling, the conductivity within such a grain is 0.68 W/(m K) along a, 0.79 along b and 0.73 along c. Tunnelling isn't calculated again for the mean values without four-phonon scattering and with one isotope of each element, but is held at 0.24 W/(m K).", "By the fitted force constants, the lowest optical mode at Γ is 42 cm⁻¹, with 53% of its kinetic energy on In, 33% on Se (27% on Se2) and 14% on Sn; and the lowest mode of the waves that double the cell, at q = (0, 1/2, 1/2), is 24 cm⁻¹, moving the atoms mostly along a, with 39% of its kinetic energy on Se (26% on Se1 and 13% on Se2), 31% on In and 22% on Ag. Under 40 cm⁻¹ the fit can be off by tens of cm⁻¹, and can hide a weak instability. A mode can be low because its atoms are heavy, so these shares needn't show which atom is held most loosely.", "At 600 K its phonons are strongly damped. Heat then also shifts their frequencies, which is left out, and can change the value by a third or more.", "A separate calculation of its harmonic spectrum, by frozen waves, found no imaginary mode at its own wavevectors."]}, "run_times": {"this_property": ["Drawing of randomly displaced supercells: 1 s on 4 vCPUs (Intel Xeon).", "r²SCAN+rVV10 single point, 104 runs: from 12 s (42 atoms, 18 k-points) to 2.9 min (70 atoms, 12 k-points) on 16 vCPUs, summing to 1.8 h.", "phono3py and FourPhonon, phonon Boltzmann transport with three-phonon scattering and randomly sampled four-phonon processes, after a fit of force constants to given forces (14 atoms, 630 three-phonon q-points): 5.4 min on 16 vCPUs (AMD EPYC).", "Together these used 31 vCPU-hours."]}}